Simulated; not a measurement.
{"formula": "Sc5TiPt6", "space_group": "Immm", "property": "plasma frequency and Fermi velocity", "method": {"name": "r²SCAN", "program": "The DFT code and BoltzTraP2 26.3.1", "known_error": "In our tests on 28 metals, its plasma frequencies missed the measured ones by 13% in the median and were mostly too high, most of all in the magnets Fe and FeSn, at 1.7 and 2.6 times the measured."}, "notes": ["BoltzTraP2 interpolated the bands from 3306 irreducible k-points. The sums over the Fermi surface are at 300 K, without spin–orbit coupling. The plasma frequency is Drude's, unscreened. All electrons are taken to have one mean free path λ, which isn't calculated. Correlations that make electrons heavier are left out."], "structure": {"cell": {"a": 4.589, "b": 6.533, "c": 14.001}, "sites": [["Sc", "2a", 0, 0, 0], ["Sc", "4i", 0, 0, 0.328], ["Sc", "4j", 0.5, 0, 0.1656], ["Ti", "2d", 0.5, 0, 0.5], ["Pt", "4h", 0, 0.2307, 0.5], ["Pt", "8l", 0, 0.2613, 0.1542]], "relaxed_in": "r²SCAN", "starting_structure": "a calculated one from the Alexandria database"}, "values": {"plasma_frequency_eV": 5.21, "rms_fermi_velocity_1e5_m_per_s": 5.14, "resistivity_times_mean_free_path_1e-16_ohm_m2": 9.98, "lowest_plasma_frequency_eV": 4.44, "highest_plasma_frequency_eV": 5.72, "resistivity_times_mean_free_path_along_best_axis_1e-16_ohm_m2": 8.47, "resistivity_times_mean_free_path_along_worst_axis_1e-16_ohm_m2": 13.3}, "ground_state": {"method": "r²SCAN", "program": "dft", "energy_above_hull_meV_per_atom": 50, "magnetic_order": "none"}, "notes_on_the_results": {"notes": ["The plasma frequency is 5.72 eV along b, 5.38 along a and 4.44 along c, with a root mean square of 5.21. On their own k-mesh, these sums have 0.69 states per eV and atom at the Fermi level.", "The resistivity times λ is 8.47 × 10⁻¹⁶ Ω m² along b, 9.30 along a and 13.3 along c, with a harmonic mean of 9.98."]}, "run_times": {"this_property": ["r²SCAN single point with band energies, 13 runs (12 atoms, 240 k-points): from 6 s (bands at 66 k-points) to 40 s (bands at 827 k-points) on 16 vCPUs, summing to 5.5 min.", "BoltzTraP2, band interpolation and Boltzmann transport, 4 runs (12 atoms, 9 bands): from 6 s (66 irreducible k-points) to 11 s (1,178 irreducible k-points) on 4 vCPUs (AMD EPYC), summing to 30 s.", "BoltzTraP2, band interpolation and Boltzmann transport (12 atoms, 9 bands, 3,306 irreducible k-points): 37 s on 32 vCPUs (Intel Xeon).", "Together these used 1.8 vCPU-hours."]}}